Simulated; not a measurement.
{"formula": "Tl4CrI6", "space_group": "Cccm", "property": "Bader charges", "method": {"name": "r²SCAN+U+rVV10 (U = 1 eV on Cr), with Bader's analysis of the density", "program": "our DFT code", "known_error": "In our tests on over 100 crystals, our DFT code's and VASP's mean charges of an element differed by 0.01 e in the median, and by about 0.3 e at most, in perchlorates, where our DFT code's match a calculation with all the electrons."}, "notes": ["A Bader charge is not an oxidation state: in a salt it's usually smaller, and in an alloy it also counts how the atoms share the space.", "Our own script averages the atoms' charges, and gives any maximum of the density on a bond between two like atoms of a non-metal or metalloid to those atoms.", "The values leave out spin–orbit coupling.", "The remaining notes are on the crystal's structure and ground state.", "In our tests on five chlorides and bromides, the gap in r²SCAN with a U was up to 1.5 eV too narrow.", "r²SCAN+U+rVV10 can choose the wrong magnetic order, or give one to a crystal that really has none."], "values": {"mean_charges_e": {"Tl": 0.6, "Cr": 1.12, "I": -0.58}, "mean_basin_volumes_Å3": {"Tl": 30.8, "Cr": 14.2, "I": 43.4}}, "structure": {"cell": {"a": 12.61, "b": 13.066, "c": 9.657}, "sites": [["Tl", "8g", 0.1475, 0, 0.25], ["Tl", "8h", 0, 0.3609, 0.25], ["Cr", "4e", 0.25, 0.25, 0], ["I", "8k", 0.25, 0.25, 0.2844], ["I", "8l", 0.0375, 0.1741, 0], ["I", "8l", 0.1651, 0.4836, 0]], "relaxed_in": "r²SCAN+U+rVV10 (U = 1 eV on Cr)", "starting_structure": "a measured one from the Crystallography Open Database"}, "ground_state": {"method": "r²SCAN+U+rVV10", "program": "our DFT code", "energy_above_hull_meV_per_atom": 0, "magnetic_order": "antiferromagnetic"}, "notes_on_the_results": {"notes": ["The remaining notes are on the crystal's structure and ground state.", "The spins lie 7.9 Å or more apart and hardly couple, so they would be paramagnetic at all but the lowest temperatures."]}, "run_times": {"this_property": ["Our DFT code, r²SCAN+U+rVV10 single point with Bader charges (44 atoms, 32 k-points, spin-polarised): 5.2 min on 32 vCPUs (AMD EPYC)."]}}